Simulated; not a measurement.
{"formula": "LaPtAuGa2", "space_group": "P4/nmm", "property": "plasma frequency and Fermi velocity", "method": {"name": "r²SCAN", "program": "The DFT code and BoltzTraP2 26.3.1", "known_error": "In our tests on 28 metals, its plasma frequencies missed the measured ones by 13% in the median and were mostly too high, most of all in the magnets Fe and FeSn, at 1.7 and 2.6 times the measured."}, "notes": ["BoltzTraP2 interpolated the bands from 115 irreducible k-points. The sums over the Fermi surface are at 300 K, without spin–orbit coupling. The plasma frequency is Drude's, unscreened. All electrons are taken to have one mean free path λ, which isn't calculated. Correlations that make electrons heavier are left out."], "values": {"plasma_frequency_eV": 4.4, "rms_fermi_velocity_1e5_m_per_s": 5.54, "resistivity_times_mean_free_path_1e-16_ohm_m2": 14.7, "lowest_plasma_frequency_eV": 1.77, "highest_plasma_frequency_eV": 5.24, "resistivity_times_mean_free_path_along_best_axis_1e-16_ohm_m2": 10.4, "resistivity_times_mean_free_path_along_worst_axis_1e-16_ohm_m2": 81.6}, "structure": {"origin_choice": 2, "cell": {"a": 4.402, "c": 10.414}, "sites": [["La", "2c", 0.25, 0.25, 0.2468], ["Pt", "2a", 0.75, 0.25, 0], ["Au", "2c", 0.25, 0.25, 0.6354], ["Ga", "2b", 0.75, 0.25, 0.5], ["Ga", "2c", 0.25, 0.25, 0.8804]], "relaxed_in": "r²SCAN", "starting_structure": "a calculated one from the Open Quantum Materials Database"}, "ground_state": {"method": "r²SCAN", "program": "dft", "energy_above_hull_meV_per_atom": 39, "magnetic_order": "none"}, "notes_on_the_results": {"notes": ["The plasma frequency is 5.24 eV in the ab plane and 1.77 along c, with a root mean square of 4.40. On their own k-mesh, these sums have 0.49 states per eV and atom at the Fermi level.", "The resistivity times λ is 10.4 × 10⁻¹⁶ Ω m² in the ab plane and 81.6 along c, with a harmonic mean of 14.7.", "The remaining notes are on the crystal's structure and ground state.", "The crystal lies 39 meV per atom above another structure of this formula, one from OQMD in space group P4/nmm too but with its atoms arranged differently."]}, "run_times": {"this_property": ["r²SCAN single point with band energies (10 atoms, 256 k-points, bands at 50 k-points): 28 s on 4 vCPUs (Intel Xeon).", "r²SCAN single point with band energies, 2 runs (10 atoms, 256 k-points): 12 s (bands at 115 k-points) and 25 s (bands at 320 k-points) on 16 vCPUs.", "BoltzTraP2, band interpolation and Boltzmann transport, 2 runs (10 atoms, 8 bands): 4 s (115 irreducible k-points) and 5 s (50 irreducible k-points) on 4 vCPUs (AMD EPYC).", "Together these used 12 vCPU-minutes."]}}